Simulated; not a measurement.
{"title": "Selective deposition: the packing of a layer of Si(nBu)(OH)₃ [butyltrihydroxysilane] on bare TiN(100)", "series": [{"series": "Selective deposition: a layer of Si(nBu)(OH)₃ [butyltrihydroxysilane] on each surface", "what_changes": "the surface"}, {"series": "Selective deposition: a layer of each inhibitor on bare TiN(100)", "what_changes": "the inhibitor"}], "layer": "a layer of SiC₄H₁₁O₃ from Si(nBu)(OH)₃, held by O–Ti bonds", "equation": "Si(nBu)(OH)₃ → SiC₄H₁₁O₃* + ½ H₂", "notation": "A star marks what is bound to the surface.", "method": {"slab": "The slab was cut from the bulk crystal, with 4 atomic layers. The lowest 2 are held at the bulk's places. Its pattern was then repeated in a wider cell. For this record DFT relaxed all but the 80 held atoms of the slab's 160 (Ti₈₀N₈₀), in a periodic cell of 13.36 by 13.36 Å at 90° (1.78 nm²) that is 27.5 Å high.", "dft": "Plane-wave PAW DFT, with a cutoff of 540 eV (around which the plane waves fade out), a 2×2 mesh of k-points shifted from Γ by 0.5 and 0.5 of a step, Gaussian smearing of 0.2 eV and a dipole correction. Each gas is one molecule in a box, at the same cutoff. Structures were converged on r²SCAN+rVV10's own forces, nearly always to 0.04 eV/Å, and to 0.1 unless a doubt says otherwise, by our optimiser, in which a learned potential only chooses the next point. Each energy is then a single point with a search for lower electronic states, magnetic ones included. The values in optB88-vdW, rev-vdW-DF2 and RPBE are such single points on r²SCAN+rVV10's structures, and not those methods' own minima or saddles. RPBE has no dispersion term, so can put a state that dispersion binds, as it does a large adsorbed molecule, far too high.", "form": "Its form is the product of a first reaction on the clean face: scission of its O–H bond at the face's N. Our rule on r²SCAN+rVV10's rates picked it as the likeliest to last, of the forms that were calculated. The hydrogen that it leaves on the face is taken to go as H₂, with no barrier calculated. The fragment may well go on to lose more, which this layer leaves out.", "search": "Molecules were added one at a time, from 1053 starts in all, which the potential PET-MAD (PET-MAD-S 1.6, learned from r²SCAN without spin), with D3(BJ) added, relaxed and ranked. The molecules could change their sites, and evenly spaced starts were tried too. The best were also annealed from 450 K with a second learned potential. At each listed coverage DFT took a few steps from the best few of each search, and relaxed the lowest. A lower packing may exist.", "lower_forms": "In r²SCAN+rVV10, the search for a precursor's reactions on this layer found the cell with 9 molecules 0.10 eV lower and the layer with a hole 0.11 eV lower. DFT relaxed each such form, in which molecules or protons have moved. The energies below are the lowest forms', but the structures, their other properties and the run times are the first search's. RPBE wasn't run on all those forms, so some energies lack it."}, "known_errors": ["This method's transition states missed our check against measurements: r²SCAN+rVV10 put 18 of 19, mostly of small molecules on silicon and metals, lower against the gas than experiments do, and was off by 0.38 eV on average (76% of their mean size, or 3.7 decades in a rate at 250 °C), and rev-vdW-DF2 by 0.30 eV (59%). A second check judged r²SCAN+rVV10's mean errors by pass marks that we fixed beforehand. Its measurements are mostly of small molecules, and its desorptions mostly of weakly bound ones, near 200 K. The 55 free-energy barriers to desorption from metals were 22% off, mostly too high, which passes, but is no better than guessing one value for all (rev-vdW-DF2 was 30% off, mostly too low, and misses). Without Au and Ag r²SCAN+rVV10's error is 32%, which would miss. The 31 on bare oxides and graphite were 18% off, which passes (rev-vdW-DF2 was 29% off, and misses). The 20 prefactors of desorption were 1.5 decades off, mostly too high, which only just passes, but is no better than guessing one value for all. The 16 free-energy barriers to a first reaction on metals were 26% off, mostly too low, which misses (rev-vdW-DF2 was 26% off, mostly too low, and misses). The 14 free-energy barriers to a layer's decomposition on metals were 51% off, mostly too high, which misses, and is no better than guessing one value for all (rev-vdW-DF2 was 50% off, and misses). The worst was four times too high, in a perfect layer that left its fragments no free site, and 3 more layers gave no value. The 10 chances that a precursor reacts at a collision were 4.2 decades off, too high in 8, which misses, and is no better than guessing one value for all (rev-vdW-DF2 was 4.0 decades off, too high in 8, and misses). About half of those references are our estimates from the dose that saturates a face, whereas the calculation is for its best site. The 12 chances that H₂ or CH₄ reacts at a collision with a metal were 1.6 decades off, too high in 12, which passes (rev-vdW-DF2 was 1.0 decades off, too high in 10, and passes). The 43 full layers' densities were 27% off, which misses. On metals the outcome was right for 42 of 43 molecules that react on heating, and 18 of 27 that leave whole, which misses. Another 5 of its slowest cases hadn't ended. No rate was checked for a precursor of Mo, Ru or Hf, on a native oxide, or for any precursor on a layer.", "Of 30 random early layers that were searched again, twice as hard and from another seed, 28 (nine on conductors) were compared in r²SCAN+rVV10, as the other two had since been given another form. The full layer's count changed in 10 (36%), by one molecule in seven and by two in three, so its density is rough. At the same coverage the mean energy of adding moved by 0.05 eV on average (4% of its mean size), either way. The first molecule's moved by over 0.1 eV in five, and by 0.69 eV (32%) at most.", "Every molecule takes one form, that of the first on the clean face, and counts only if it lies about as close to the face as that. Later reactions, such as further bonds to the face or cross-links, are left out, as are the barriers to adding each molecule. The cell holds a whole number of molecules, so the density comes in steps of 0.56 per nm². A real layer has disorder and gaps that so small a cell can't show.", "Energies are electronic ones, extrapolated to no smearing, with no zero-point, thermal or entropy terms and no spin–orbit coupling. They hold for this slab and coverage, and the slab's size wasn't varied for this case.", "These are calculated steps on ideal slabs, and no forecast of whether or where a film grows, even where the methods agree. A rule that we built on such steps called 22 of 50 published cases of selective deposition rightly (44%), where always saying “no selectivity” gets 25."], "doubts": ["Some of these results are doubtful; see the notes after them."], "coverages": {"about": "An energy of adding is the equation's, for each molecule that was added since the row before, and is negative where that is favourable. Heights are those of each molecule's top atom above the clean face's four highest heavy atoms. The hidden share and the widest opening (a circle's diameter) are of the molecules' van der Waals spheres, seen from straight above. The spacing is the mean distance to the nearest molecule's foot. Charges are Bader's, for each molecule's largest fragment. All but the energies are r²SCAN+rVV10's.", "in_order": [{"molecules": 0, "per_nm2": 0.0, "dipole_e_Å": -0.25, "work_function_eV": 2.81}, {"molecules": 1, "per_nm2": 0.6, "energy_of_adding_eV": {"r²SCAN+rVV10": -2.64, "rev-vdW-DF2": -2.26, "optB88-vdW": -2.54, "RPBE": -0.82}, "bonds_to_the_face": {"O–Ti": {"for_each_molecule": 2.0, "mean_Å": 2.08}}, "heights_Å": [4.4], "spacing_Å": 13.4, "hidden_share": 0.24, "widest_opening_Å": 9.3, "charge_e": -0.74, "dipole_e_Å": -0.33, "work_function_eV": 2.88}, {"molecules": 2, "per_nm2": 1.1, "bonds_to_the_face": {"O–Ti": {"for_each_molecule": 2.0, "mean_Å": 2.11}}, "heights_Å": [4.5, 4.9], "spacing_Å": 2.7, "hidden_share": 0.46, "widest_opening_Å": 6.9, "charge_e": -0.75, "dipole_e_Å": -0.43, "work_function_eV": 2.97}, {"molecules": 3, "per_nm2": 1.7, "bonds_to_the_face": {"O–Ti": {"for_each_molecule": 2.0, "mean_Å": 2.09}}, "heights_Å": [4.4, 4.5, 5.0], "spacing_Å": 3.8, "hidden_share": 0.69, "widest_opening_Å": 3.9, "charge_e": -0.73, "dipole_e_Å": -0.56, "work_function_eV": 3.09}, {"molecules": 4, "per_nm2": 2.2, "bonds_to_the_face": {"O–Ti": {"for_each_molecule": 2.2, "mean_Å": 2.14}}, "heights_Å": [4.3, 4.5, 5.2, 7.0], "spacing_Å": 4.0, "hidden_share": 0.82, "widest_opening_Å": 3.1, "charge_e": -0.73, "dipole_e_Å": -0.34, "work_function_eV": 2.85}, {"molecules": 6, "per_nm2": 3.4, "bonds_to_the_face": {"O–Ti": {"for_each_molecule": 2.0, "mean_Å": 2.08}}, "heights_Å": [5.1, 6.2, 6.3, 7.2, 8.3, 9.2], "spacing_Å": 3.8, "hidden_share": 0.97, "widest_opening_Å": 1.2, "charge_e": -0.7, "dipole_e_Å": -0.96, "work_function_eV": 3.47}, {"molecules": 7, "per_nm2": 3.9, "bonds_to_the_face": {"O–Ti": {"for_each_molecule": 2.0, "mean_Å": 2.07}}, "heights_Å": [5.6, 6.5, 7.1, 7.8, 8.3, 8.6, 9.2], "spacing_Å": 3.8, "hidden_share": 1.0, "widest_opening_Å": 0.3, "charge_e": -0.69, "dipole_e_Å": -0.97, "work_function_eV": 3.47}, {"molecules": 8, "per_nm2": 4.5, "bonds_to_the_face": {"O–Ti": {"for_each_molecule": 2.1, "mean_Å": 2.09}}, "heights_Å": [7.2, 8.1, 8.8, 8.8, 8.8, 8.8, 8.9, 8.9], "spacing_Å": 4.2, "hidden_share": 0.96, "widest_opening_Å": 1.7, "charge_e": -0.69, "dipole_e_Å": -0.75, "work_function_eV": 3.24}, {"molecules": 9, "per_nm2": 5.0, "bonds_to_the_face": {"O–Ti": {"for_each_molecule": 2.0, "mean_Å": 2.05}}, "heights_Å": [6.8, 8.3, 8.8, 8.8, 8.9, 8.9, 8.9, 8.9, 8.9], "spacing_Å": 4.2, "hidden_share": 1.0, "widest_opening_Å": 0.1, "charge_e": -0.68, "dipole_e_Å": -1.02, "work_function_eV": 3.5}, {"molecules": 10, "per_nm2": 5.6, "is": "the full layer", "bonds_to_the_face": {"O–Ti": {"for_each_molecule": 2.0, "mean_Å": 2.04}}, "heights_Å": [8.9, 8.9, 8.9, 8.9, 8.9, 8.9, 8.9, 8.9, 8.9, 8.9], "spacing_Å": 4.2, "hidden_share": 1.0, "widest_opening_Å": 0.0, "charge_e": -0.67, "dipole_e_Å": -1.19, "work_function_eV": 3.66}]}, "full_layer": {"criterion": "By our own criterion the layer is full once further molecules would each gain over 1.6 eV less than the first, on average. That is, roughly and within bounds of our own, how much more weakly a molecule could bind and still be taken up and stay at 200 °C.", "molecules": 10, "per_nm2": 5.6, "beyond": "The search found no structure in which one more molecule kept this form on the face.", "count_by_each_method_among_the_listed_coverages": {"r²SCAN+rVV10": 10, "rev-vdW-DF2": 10, "optB88-vdW": 10}}, "values": [{"quantity": "the energy of adding the first molecule", "eV": {"r²SCAN+rVV10": -2.64, "rev-vdW-DF2": -2.26, "optB88-vdW": -2.54, "RPBE": -0.82}, "agreement": "The slab's 3 methods with dispersion agree on the sign, and span 0.38 eV, or 14% of r²SCAN+rVV10's value. RPBE, without dispersion, has the same sign as r²SCAN+rVV10."}, {"quantity": "the mean energy of adding a molecule, up to the full layer", "eV": {"r²SCAN+rVV10": -3.11, "rev-vdW-DF2": -2.69, "optB88-vdW": -3.03, "RPBE": -0.5}, "agreement": "The slab's 3 methods with dispersion agree on the sign, and span 0.42 eV, or 14% of r²SCAN+rVV10's value. RPBE, without dispersion, has the same sign as r²SCAN+rVV10."}], "notes": ["On a 3×3 mesh of k-points, r²SCAN+rVV10 moves the first molecule's energy by -0.05 eV (2%).", "On a 3×3 mesh of k-points, r²SCAN+rVV10 moves the full layer's mean energy by -0.02 eV (1%).", "optB88-vdW's values are less sure, since the program warned of the cell with 6 molecules, the cell with 7 molecules, the cell with 8 molecules, the cell with 9 molecules, the cell with 10 molecules and the layer with a hole (density in vacuum).", "rev-vdW-DF2's values are less sure, since the program warned of the cell with 6 molecules, the cell with 7 molecules, the cell with 8 molecules, the cell with 9 molecules, the cell with 10 molecules and the layer with a hole (density in vacuum).", "RPBE's values are less sure, since the program warned of the cell with 6 molecules, the cell with 7 molecules, the cell with 8 molecules, the cell with 9 molecules, the cell with 10 molecules and the layer with a hole (density in vacuum)."], "structure": {"about": "The full layer as r²SCAN+rVV10 relaxed it, in Å, without the hydrogens on carbon. The vacuum lies along +z.", "cell_in_the_plane": [[13.36, 0.0], [0.0, 13.36]], "molecules": ["Si -1.39 6.22 15.34; C -2.14 4.42 20.45; C -1.24 4.49 19.23; C -1.84 5.27 18.06; C -0.89 5.29 16.86; O -0.14 6.60 14.39; O -2.14 7.61 15.78; H -3.00 7.73 15.23; O -2.50 5.41 14.41; H -2.90 4.64 14.95", "Si -0.06 10.23 15.34; C -0.80 8.42 20.45; C 0.10 8.49 19.23; C -0.50 9.28 18.06; C 0.45 9.30 16.86; O 1.20 10.61 14.39; O -0.80 11.62 15.78; H -1.67 11.74 15.23; O -1.16 9.42 14.41; H -1.56 8.65 14.95", "Si 1.28 0.88 15.34; C 0.53 -0.92 20.45; C 1.43 -0.85 19.23; C 0.84 -0.07 18.06; C 1.78 -0.05 16.86; O 2.53 1.25 14.39; O 0.53 2.27 15.78; H -0.33 2.39 15.23; O 0.17 0.07 14.41; H -0.22 -0.70 14.95", "Si 6.62 3.55 15.34; C 5.88 1.75 20.45; C 6.78 1.82 19.23; C 6.18 2.60 18.06; C 7.13 2.62 16.86; O 7.88 3.93 14.39; O 5.88 4.94 15.78; H 5.01 5.06 15.23; O 5.51 2.74 14.41; H 5.12 1.97 14.95", "Si 3.95 8.89 15.34; C 3.21 7.09 20.45; C 4.10 7.16 19.23; C 3.51 7.94 18.06; C 4.46 7.96 16.86; O 5.20 9.27 14.39; O 3.21 10.29 15.78; H 2.34 10.40 15.23; O 2.84 8.08 14.41; H 2.45 7.31 14.95", "Si 5.29 -0.46 15.34; C 4.54 -2.26 20.45; C 5.44 -2.19 19.23; C 4.84 -1.41 18.06; C 5.79 -1.39 16.86; O 6.54 -0.08 14.39; O 4.54 0.94 15.78; H 3.68 1.05 15.23; O 4.18 -1.27 14.41; H 3.78 -2.04 14.95", "Si 10.63 2.21 15.34; C 9.88 0.41 20.45; C 10.78 0.48 19.23; C 10.19 1.26 18.06; C 11.13 1.29 16.86; O 11.88 2.59 14.39; O 9.89 3.61 15.78; H 9.02 3.72 15.23; O 9.52 1.41 14.41; H 9.13 0.63 14.95", "Si 7.96 7.56 15.34; C 7.21 5.75 20.45; C 8.11 5.83 19.23; C 7.51 6.61 18.06; C 8.46 6.63 16.86; O 9.21 7.93 14.39; O 7.21 8.95 15.78; H 6.35 9.07 15.23; O 6.85 6.75 14.41; H 6.46 5.98 14.95", "Si 9.29 11.56 15.34; C 8.55 9.76 20.45; C 9.45 9.83 19.23; C 8.85 10.61 18.06; C 9.80 10.64 16.86; O 10.55 11.94 14.39; O 8.55 12.96 15.78; H 7.68 13.08 15.23; O 8.19 10.76 14.41; H 7.79 9.99 14.95", "Si 2.61 4.88 15.34; C 1.87 3.08 20.45; C 2.77 3.15 19.23; C 2.17 3.93 18.06; C 3.12 3.96 16.86; O 3.87 5.26 14.39; O 1.87 6.28 15.78; H 1.00 6.40 15.23; O 1.51 4.08 14.41; H 1.11 3.31 14.95"], "atoms_of_the_face_that_they_are_bonded_to": "Ti 0.00 0.00 12.32; Ti 2.68 1.34 12.42; Ti 12.02 9.35 12.32; Ti 1.34 10.69 12.42; Ti 4.01 12.03 12.32; Ti 6.68 0.00 12.42; Ti 9.35 1.34 12.32; Ti 0.00 6.68 12.42; Ti 2.67 8.02 12.32; Ti 5.35 9.35 12.42; Ti 8.02 10.69 12.32; Ti 10.69 12.03 12.42; Ti 12.03 2.67 12.42; Ti 1.34 4.01 12.32; Ti 4.01 5.35 12.42; Ti 6.68 6.68 12.32; Ti 9.35 8.02 12.42; Ti 5.34 2.67 12.32; Ti 8.02 4.01 12.42; Ti 10.69 5.35 12.32"}, "notes_on_the_results": {"doubts": ["The program warned of the cell with 6 molecules (density in vacuum).", "The program warned of the cell with 7 molecules (density in vacuum).", "The program warned of the cell with 8 molecules (density in vacuum).", "The program warned of the cell with 9 molecules (density in vacuum).", "The program warned of the cell with 10 molecules (density in vacuum).", "The program warned of the layer with a hole (density in vacuum)."]}, "run_times": ["search for a layer's packing with the learned potential PET-MAD and D3(BJ), 11 runs (179 to 369 atoms): 863 to 2,958 s each on 32 vCPUs (AMD EPYC).", "r²SCAN+rVV10 relaxation, with the learned potential PET-MAD choosing the steps, 2 runs (160 atoms): 127 to 520 s each on 16 vCPUs (AMD EPYC, Intel Xeon).", "r²SCAN+rVV10 single point, with a search for lower electronic states, 8 runs (160 to 293 atoms): 1,063 to 2,647 s each on 16 vCPUs (AMD EPYC, Intel Xeon).", "anneals by molecular dynamics, and relaxations with a learned potential, and not DFT, 9 runs (179 to 350 atoms): 141 to 204 s each on one shared H100.", "r²SCAN+rVV10 start of a relaxation, with the learned potential PET-MAD choosing the steps, 30 runs (179 to 293 atoms): 211 to 1,223 s each on 16 vCPUs (AMD EPYC, Intel Xeon).", "r²SCAN+rVV10 start of a relaxation, with the learned potential PET-MAD choosing the steps, 15 runs (312 to 350 atoms): 175 to 1,219 s each on 32 vCPUs (AMD EPYC, Intel Xeon).", "r²SCAN+rVV10 single point, with a search for lower electronic states, 7 runs (160 to 350 atoms): 635 to 4,495 s each on 32 vCPUs (AMD EPYC, Intel Xeon).", "r²SCAN+rVV10 relaxation of a molecule in the DFT code, with the learned potential PET-MAD choosing the steps, 2 runs (2 to 20 atoms): 11 to 125 s each on 8 vCPUs (AMD EPYC, Intel Xeon).", "r²SCAN+rVV10 single point of a molecule in the DFT code, with a search for lower electronic states, 2 runs (2 to 20 atoms): 20 to 53 s each on 8 vCPUs (AMD EPYC).", "search for a layer's weakest molecule with the learned potential PET-MAD and D3(BJ) (350 atoms): 438 s on 16 vCPUs (AMD EPYC).", "r²SCAN+rVV10 relaxation, with the learned potential PET-MAD choosing the steps (331 atoms): 418 s on 32 vCPUs (AMD EPYC).", "rev-vdW-DF2 single point, with a search for lower electronic states, 7 runs (160 to 293 atoms): 355 to 2,302 s each on 16 vCPUs (AMD EPYC, Intel Xeon).", "optB88-vdW single point, with a search for lower electronic states, 7 runs (160 to 293 atoms): 619 to 2,532 s each on 16 vCPUs (AMD EPYC, Intel Xeon).", "RPBE single point, with a search for lower electronic states, 7 runs (160 to 293 atoms): 472 to 1,407 s each on 16 vCPUs (AMD EPYC, Intel Xeon).", "rev-vdW-DF2 single point, with a search for lower electronic states, 4 runs (312 to 350 atoms): 255 to 708 s each on 32 vCPUs (AMD EPYC, Intel Xeon).", "optB88-vdW single point, with a search for lower electronic states, 4 runs (312 to 350 atoms): 324 to 691 s each on 32 vCPUs (AMD EPYC, Intel Xeon).", "RPBE single point, with a search for lower electronic states, 4 runs (312 to 350 atoms): 278 to 1,111 s each on 32 vCPUs (AMD EPYC, Intel Xeon).", "rev-vdW-DF2 single point of a molecule in the DFT code, with a search for lower electronic states, 2 runs (2 to 20 atoms): 18 to 62 s each on 8 vCPUs (AMD EPYC, Intel Xeon).", "optB88-vdW single point of a molecule in the DFT code, with a search for lower electronic states, 2 runs (2 to 20 atoms): 16 to 60 s each on 8 vCPUs (AMD EPYC, Intel Xeon).", "RPBE single point of a molecule in the DFT code, with a search for lower electronic states, 2 runs (2 to 20 atoms): 9 to 45 s each on 8 vCPUs (AMD EPYC, Intel Xeon)."]}